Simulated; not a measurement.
{"formula": "NaCdAuTe2", "space_group": "Pccm", "property": "orbital make-up of the electronic states", "method": {"name": "r²SCAN+rVV10, with Löwdin's projections of the states", "program": "our DFT code", "known_error": "In our tests on 61 crystals, our DFT code and VASP agreed within 0.05 eV on a centre and 1 point on a share nine times in ten, but another choice of orbitals often changes a share by 10 to 60% of itself, and typically moves a centre by 0.1 eV, or by 0.3 for an early metal's d and 0.7 for a metal's p."}, "notes": ["Our DFT code projects the states on free atoms' orbitals, made orthogonal by Löwdin's method, and our own script averages over energy, so counts and shares are approximate.", "A shell's centre is the mean energy of the middle 80% of its filled states, over all its element's atoms, and its marks are the means around their 10% and 90% points. Its count includes its share of the bonds, so a formally empty shell has one too.", "In our tests against measurement (in arXiv:1505.05245 and arXiv:2007.11150), r²SCAN put the d states of Zn and Cd 1.6 to 3.2 eV too high.", "Energies are from the valence-band top, and states are counted down to −12 eV, or −17 for Cd 4d, Te 5s and Te 5p. A shell may have gaps between its marks, so its centre is a mean and needn't be a level. Weight in a distant band can pull a mark far out, and the centre too.", "The shares of the highest filled and the lowest empty state are means over any states that are degenerate with them. Those within 0.3 eV can differ, since a flatter band nearby can outweigh that state.", "These states are calculated without spin–orbit coupling, which would split Au 5d and Te 5p.", "The remaining notes are on the crystal's structure and ground state.", "The gap in r²SCAN+rVV10 is typically 20 to 30% too narrow, by our tests.", "With spin–orbit coupling a gap in r²SCAN+rVV10 is usually too narrow, so it needn't be nearer the real one than the gap without."], "caution": "Some of these results are doubtful; see the notes after them.", "structure": {"cell": {"a": 5.243, "b": 7.357, "c": 7.686}, "sites": [["Na", "2e", 0, 0, 0.25], ["Cd", "2h", 0.5, 0.5, 0.25], ["Au", "2d", 0.5, 0, 0], ["Te", "4q", 0.2182, 0.2928, 0]], "relaxed_in": "r²SCAN+rVV10", "starting_structure": "a calculated one from the Alexandria database"}, "values": {"filled_shells": {"Cd 4d": {"electrons_per_atom": 10.0, "centre_eV": -8.11, "lower_mark_eV": -8.3, "upper_mark_eV": -8.0}, "Au 5d": {"electrons_per_atom": 9.8, "centre_eV": -3.13, "lower_mark_eV": -4.2, "upper_mark_eV": -2.0}, "Te 5s": {"electrons_per_atom": 1.9, "centre_eV": -10.59, "lower_mark_eV": -11.1, "upper_mark_eV": -6.8}, "Te 5p": {"electrons_per_atom": 4.9, "centre_eV": -1.82, "lower_mark_eV": -4.3, "upper_mark_eV": -0.4}}, "shares_within_0.3_eV_of_the_valence_band_top_percent": {"Te 5p": 84, "Au 5d": 9, "Cd 4d": 2, "the rest": 5}, "shares_within_0.3_eV_of_the_conduction_band_bottom_percent": {"Te 5p": 8, "the rest": 92}, "shares_of_the_highest_filled_state_percent": {"Te 5p": 86, "Au 5d": 10, "Cd 4d": 2, "the rest": 2}, "shares_of_the_lowest_empty_state_percent": {"Te 5p": 4, "the rest": 96}}, "ground_state": {"method": "r²SCAN+rVV10", "program": "our DFT code", "energy_above_hull_meV_per_atom": 42, "magnetic_order": "none"}, "notes_on_the_results": {"notes": ["The rest of the states lies in shells that aren't named, such as most elements' outer s, or in no orbital, as between the atoms. At the conduction-band bottom it is so large that the named shells are a poor description. Most metals' empty p shells aren't projected on, so their neighbours' counts and shares take in part of that weight."]}, "run_times": {"this_property": ["Our DFT code, r²SCAN+rVV10 single point with density of states (10 atoms, 80 k-points, 704-point k-mesh for the density of states): 41 s on 16 vCPUs (Intel Xeon)."]}}